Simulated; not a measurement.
{"formula": "C8H16B2CaN4", "space_group": "Ccce", "property": "Bader charges", "method": {"name": "r²SCAN+rVV10, with Bader's analysis of the density", "program": "our DFT code", "known_error": "In our tests on over 100 crystals, our DFT code's and VASP's mean charges of an element differed by 0.01 e in the median, and by about 0.3 e at most, in perchlorates, where our DFT code's match a calculation with all the electrons."}, "notes": ["Sites are numbered by element in the order of the structure's list, and are given only where an element's atoms differ by 0.05 e or more.", "A Bader charge is not an oxidation state: in a salt it's usually smaller, and in an alloy it also counts how the atoms share the space.", "Our own script averages the atoms' charges, and gives any maximum of the density on a bond between two like atoms of a non-metal or metalloid to those atoms.", "The remaining notes are on the crystal's structure and ground state.", "The gap in r²SCAN+rVV10 is typically 20 to 30% too narrow, by our tests."], "values": {"mean_charges_e": {"Ca": 1.6, "B": 1.79, "C": 0.56, "N": -1.34, "H": -0.27}, "charges_of_unlike_sites_e": {"H1": 0.12, "H2": 0.12, "H3": -0.63, "H4": -0.67}, "mean_basin_volumes_Å3": {"Ca": 12.5, "B": 3.9, "C": 10.3, "N": 15.3, "H": 8.8}}, "structure": {"origin_choice": 2, "cell": {"a": 10.288, "b": 10.919, "c": 11.073}, "sites": [["Ca", "4a", 0, 0.25, 0.25], ["B", "8e", 0.2699, 0.25, 0.25], ["C", "16i", 0.0783, 0.0973, 0.5085], ["C", "16i", 0.0673, 0.0135, 0.6021], ["N", "16i", 0.0108, 0.0839, 0.4063], ["H", "16i", 0.1222, 0.0261, 0.6847], ["H", "16i", 0.1417, 0.1761, 0.5169], ["H", "16i", 0.1641, 0.1807, 0.8107], ["H", "16i", 0.2012, 0.1896, 0.1812]], "relaxed_in": "r²SCAN+rVV10", "starting_structure": "a measured one from the Crystallography Open Database"}, "ground_state": {"method": "r²SCAN+rVV10", "program": "our DFT code", "energy_above_hull_meV_per_atom": 366, "magnetic_order": "none"}, "notes_on_the_results": {"notes": ["The basins leave out 2% of the cell, where the density is under 0.001 electrons per bohr³.", "The remaining notes are on the crystal's structure and ground state.", "Its volume ends 6% smaller than in the measured structure from which it began. The calculation leaves out thermal and zero-point expansion."]}, "run_times": {"this_property": ["Our DFT code, r²SCAN+rVV10 single point with Bader charges (62 atoms, 72 k-points): 26 s on 16 vCPUs (AMD EPYC)."]}}